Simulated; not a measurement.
{"formula": "La2Zn3Al", "space_group": "Fmmm", "property": "orbital make-up of the electronic states", "method": {"name": "r²SCAN, with Löwdin's projections of the states", "program": "our DFT code", "known_error": "In our tests on 61 crystals, our DFT code and VASP agreed within 0.05 eV on a centre and 1 point on a share nine times in ten, but another choice of orbitals often changes a share by 10 to 60% of itself, and typically moves a centre by 0.1 eV, or by 0.3 for an early metal's d and 0.7 for a metal's p."}, "notes": ["Our DFT code projects the states on free atoms' orbitals, made orthogonal by Löwdin's method, and our own script averages over energy, so counts and shares are approximate.", "A shell's centre is the mean energy of the middle 80% of its filled states, over all its element's atoms, and its marks are the means around their 10% and 90% points. Its count includes its share of the bonds, so a formally empty shell has one too.", "In our tests against measurement (in arXiv:1505.05245 and arXiv:2007.11150), r²SCAN put the d states of Zn and Cd 1.6 to 3.2 eV too high.", "Energies are from the Fermi level, and states are counted down to −12 eV, or −17 for La 5d, Zn 3d and Al 3p. A shell may have gaps between its marks, so its centre is a mean and needn't be a level. Weight in a distant band can pull a mark far out, and the centre too.", "Densities of states are of both spins, and are converged to about 5%, except beside narrow peaks and in dips. Those at the Fermi level are averaged over about 0.1 eV, so beside a steep edge they take in its tail.", "The rest of the states lies in shells that aren't named, such as most elements' outer s, or in no orbital, as between the atoms. Most metals' empty p shells aren't projected on, so their neighbours' counts and shares take in part of that weight.", "The d shell of La is wide enough to take in part of the neighbours' states, so its weight in the filled states and at the Fermi level can be too high.", "The f shell of La is empty in the free atom, so its count is mixed in from other states, and its weight in the filled states and at the Fermi level depends much on the projection."], "caution": "The crystal's structure or ground state is in some doubt; see the notes after the results.", "structure": {"cell": {"a": 7.808, "b": 9.177, "c": 15.837}, "sites": [["La", "8f", 0.25, 0.25, 0.25], ["La", "8g", 0.2349, 0, 0], ["Zn", "8i", 0, 0, 0.1682], ["Zn", "16m", 0, 0.2455, 0.4173], ["Al", "8i", 0, 0, 0.336]], "relaxed_in": "r²SCAN", "starting_structure": "a calculated one from the Alexandria database"}, "values": {"filled_shells": {"La 5d": {"electrons_per_atom": 2.6, "centre_eV": -1.75, "lower_mark_eV": -5.3, "upper_mark_eV": -0.2}, "La 4f": {"electrons_per_atom": 0.1, "centre_eV": -1.15, "lower_mark_eV": -4.4, "upper_mark_eV": -0.2}, "Zn 3d": {"electrons_per_atom": 9.9, "centre_eV": -7.19, "lower_mark_eV": -7.4, "upper_mark_eV": -6.9}, "Al 3p": {"electrons_per_atom": 2.8, "centre_eV": -1.57, "lower_mark_eV": -4.8, "upper_mark_eV": -0.2}}, "states_at_the_fermi_level_per_eV_per_atom": 0.74, "mean_states_per_eV_per_atom_in_ranges_from_the_fermi_level": {"−1.5 to 0 eV": 0.74, "−0.3 to 0 eV": 0.92, "0 to 0.3 eV": 0.7, "0 to 1.5 eV": 0.58}, "shares_at_the_fermi_level_percent": {"La 5d": 59, "Al 3p": 14, "La 4f": 4, "Zn 3d": 1, "the rest": 22}, "states_at_the_fermi_level_per_eV_per_atom_of_its_element": {"La 5d": 1.31, "La 4f": 0.09, "Zn 3d": 0.013, "Al 3p": 0.62}}, "ground_state": {"method": "r²SCAN", "program": "our DFT code", "energy_above_hull_meV_per_atom": 36, "magnetic_order": "ferromagnetic", "kind_of_order_is_decided_in_this_method": false}, "notes_on_the_results": {"notes": ["Within 1.5 eV of the Fermi level the density of states, per eV and atom and averaged over about 0.1 eV, is highest (1.01) at −0.25 eV. It stays above half of that from −1.48 to +0.72 eV. Within 1.5 eV of the Fermi level it is lowest (0.43) at +1.45 eV.", "The remaining notes are on the crystal's structure and ground state.", "Another structure of this formula, one from our own calculations in space group Cm, lies 33 meV per atom below the crystal.", "The magnetic order is undecided, since the lowest states are too close to rank with confidence. DFT often gives a metal weak moments that the real one lacks, so this one's may not be real."]}, "run_times": {"this_property": ["Our DFT code, r²SCAN single point with density of states (12 atoms, 7×7×7 k-mesh, 12×12×12 k-mesh for the density of states, spin-polarised): 1.8 min on 16 vCPUs (AMD EPYC)."]}}